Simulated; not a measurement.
{"formula": "PaCuPO", "space_group": "P4/nmm", "property": "plasma frequency and Fermi velocity", "method": {"name": "r²SCAN", "program": "The DFT code and BoltzTraP2 26.3.1", "known_error": "In our tests on 28 metals, its plasma frequencies missed the measured ones by 13% in the median and were mostly too high, most of all in the magnets Fe and FeSn, at 1.7 and 2.6 times the measured."}, "notes": ["BoltzTraP2 interpolated the bands from 405 irreducible k-points. The sums over the Fermi surface are at 300 K, without spin–orbit coupling. The plasma frequency is Drude's, unscreened. All electrons are taken to have one mean free path λ, which isn't calculated. Correlations that make electrons heavier are left out.", "In reality an actinide's 5f bands are much changed by spin–orbit coupling and by correlation, which are left out, so these figures are only a rough guide wherever those bands reach the Fermi level.", "These are the figures of the magnetic order that is given, and can change much with that order.", "The remaining notes are on the crystal's structure and ground state.", "Few compounds of Pa have been made, so a missing competing phase is likelier than usual.", "A partly filled 5f shell has several states in r²SCAN, and a calculation can end in one that is up to 0.1 eV per atom above the lowest, with another gap and another ranking of the magnetic orders. In our tests, r²SCAN's volumes for metals with moments on uranium, plutonium or americium ran from 6% too small to 15% too large.", "The ground state's moments on protactinium are the spins alone, without the orbital moments that spin–orbit coupling brings. The real moments on protactinium, and their order, may be quite different, and in many such metals they vanish.", "DFT can miss strong correlation in the 5f bands of protactinium, so the real states at the Fermi level may be quite different.", "r²SCAN can give a metal moments that are too large, or that the real one lacks, and can choose the wrong order."], "caution": "The crystal's structure or ground state is in some doubt; see the notes after the results.", "structure": {"origin_choice": 2, "cell": {"a": 3.779, "c": 8.288}, "sites": [["Pa", "2c", 0.25, 0.25, 0.3336], ["Cu", "2a", 0.75, 0.25, 0], ["P", "2c", 0.25, 0.25, 0.8253], ["O", "2b", 0.75, 0.25, 0.5]], "relaxed_in": "r²SCAN", "starting_structure": "a calculated one from the Alexandria database"}, "values": {"plasma_frequency_eV": 1.75, "rms_fermi_velocity_1e5_m_per_s": 1.89, "resistivity_times_mean_free_path_1e-16_ohm_m2": 35.8, "lowest_plasma_frequency_eV": 1.35, "highest_plasma_frequency_eV": 1.91, "resistivity_times_mean_free_path_along_best_axis_1e-16_ohm_m2": 33.9, "resistivity_times_mean_free_path_along_worst_axis_1e-16_ohm_m2": 40.4, "spin_polarisation_of_current_percent": 18}, "ground_state": {"method": "r²SCAN", "program": "dft", "energy_above_hull_meV_per_atom": 0, "magnetic_order": "ferromagnetic"}, "notes_on_the_results": {"notes": ["The plasma frequency is 1.91 eV in the ab plane and 1.35 along c, with a root mean square of 1.75.", "The resistivity times λ is 33.9 × 10⁻¹⁶ Ω m² in the ab plane and 40.4 along c, with a harmonic mean of 35.8.", "The mean plasma frequency is 1.34 eV for the majority spin and 1.11 eV for the minority spin, which add in squares. In these sums the two spins have 0.43 and 0.05 states per eV and atom, with root-mean-square velocities of 1.54 and 3.69 × 10⁵ m/s. With one relaxation time, the current's spin polarisation is 18%, in favour of the majority spin.", "The remaining notes are on the crystal's structure and ground state.", "Spin–orbit coupling takes the ground state's density of states at the Fermi level from 0.48 to 0.65 per eV per atom. So large a change may come from a sharp peak, and is then unreliable."]}, "run_times": {"this_property": ["r²SCAN single point with band energies, 5 runs (8 atoms, 784 k-points, spin-polarised): from 8 s (bands at 72 k-points) to 11 s (bands at 320 k-points) on 16 vCPUs (AMD EPYC), summing to 48 s.", "BoltzTraP2, band interpolation and Boltzmann transport, 3 runs (8 atoms): from 6 s (10 bands, 72 irreducible k-points) to 6 s (10 bands, 405 irreducible k-points) on 4 vCPUs (AMD EPYC), summing to 18 s.", "Together these used 14 vCPU-minutes."]}}